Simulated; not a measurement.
{"formula": "Fe5Sb4", "space_group": "Imm2", "property": "magnetic ground state among collinear orders", "method": {"name": "r²SCAN", "program": "dft", "known_error": "On metals of V to Ni other than oxides and halides in our tests, it told rightly whether a magnet has a net moment or is an antiferromagnet in 82 of 96, made strong magnets' net moments 14% too large on average, and gave moments to 13 of 22 that have no magnetic order. Its competing phases and elements may have used any of our builds. Put on one zero, their energies agreed within 0.13 meV per atom in nine of ten, but about one magnetic run in fifty ended in another state."}, "notes": ["The moments are spins alone, and a site's is that within a sphere whose radius is about 0.4 of its atom's shortest bond.", "A label such as Fe1 counts that element's sites, in the structure's order.", "The values with spin–orbit coupling rest on a further run, with no atom moved and the spins started along c. All the others leave it out.", "The polarisation is averaged over about 0.1 eV.", "Moments that are too large can reverse the polarisation's sign, as they do in iron.", "r²SCAN puts the magnetic metals Cr, Fe and Co too low in energy beside many of their compounds, so one that has been made can seem unstable, most of all where that element is among its competing phases.", "In our tests r²SCAN made most magnetic metals' net moments too large, a few by over half. A weak moment can be several times too large, and even a large one may not be real."], "caution": "Some of these results are doubtful; see the notes after them.", "structure": {"cell": {"a": 4.17, "b": 10.227, "c": 7.336}, "sites": [["Fe", "2a", 0, 0, 0], ["Fe", "4d", 0, 0.1283, 0.3369], ["Fe", "4d", 0, 0.3799, 0.3532], ["Sb", "2a", 0, 0, 0.652], ["Sb", "2b", 0, 0.5, 0.7082], ["Sb", "4d", 0, 0.2605, 0.0136]], "relaxed_in": "r²SCAN", "starting_structure": "a calculated one from the Materials Project"}, "values": {"magnetic_order": "ferromagnetic", "kind_of_order_is_decided_in_this_method": true, "net_moment_μB_per_formula_unit": 11.92, "magnetisation_T": 0.89, "site_moments_μB": {"Fe1": 2.46, "Fe2": 2.4, "Fe3": 2.79, "Sb1": -0.07, "Sb2": -0.07, "Sb3": -0.1}, "spin_polarisation_at_fermi_level_percent": 27, "with_spin_orbit": {"sizes_of_spin_moments_μB": {"Fe": {"from": 2.37, "to": 2.78}}, "net_spin_moment_μB_per_formula_unit": 11.84}, "without_it_on_the_same_k_points": {"sizes_of_spin_moments_μB": {"Fe": {"from": 2.37, "to": 2.78}}, "net_spin_moment_μB_per_formula_unit": 11.83}, "list_of_orders": [{"order": "parallel spins", "energy_meV_per_magnetic_atom": 0}, {"order": "spins opposed in none of the Fe3–Fe3 pairs at 2.46 Å, none of the Fe2–Fe2 pairs at 2.62 Å, none of the Fe1–Fe3 pairs at 2.65 Å, all of the Fe1–Fe2 pairs at 2.80 Å and all at 5.04 Å", "energy_meV_per_magnetic_atom": 34}, {"order": "spins opposed in none of the Fe3–Fe3 pairs at 2.46 Å, none of the Fe2–Fe2 pairs at 2.62 Å, half of the Fe1–Fe3 pairs at 2.65 Å, none of the Fe1–Fe2 pairs at 2.80 Å and none at 5.04 Å", "energy_meV_per_magnetic_atom": 57}, {"order": "spins opposed in all of the Fe3–Fe3 pairs at 2.46 Å, none of the Fe2–Fe2 pairs at 2.62 Å, half of the Fe1–Fe3 pairs at 2.65 Å, all of the Fe1–Fe2 pairs at 2.80 Å and all at 5.04 Å", "energy_meV_per_magnetic_atom": 77}]}, "ground_state": {"method": "r²SCAN", "program": "dft", "energy_above_hull_meV_per_atom": 113}, "notes_on_the_results": {"notes": ["By their coarse meshes of k-points, the list's energies can be several meV off.", "This is the lowest state found from 26 collinear starts. The list's distances and energies, per Fe, are from rougher runs with fewer k-points, on the structure relaxed from parallel spins. With the two compared states relaxed and with the full k-points, the best other state lies 27 meV per Fe higher. The list leaves out further states, from +58 up."]}}